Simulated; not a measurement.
{"formula": "KSnVCl6", "space_group": "P312", "property": "band gap", "method": {"name": "HSE06, without phonons or spin–orbit coupling, but for the values that name the coupling", "program": "dft", "known_error": "In our tests on 44 magnetic insulators of 3d metals, HSE06 missed the measured gap, mostly an edge of absorption, by 0.7 eV on average, and was usually too wide."}, "notes": ["The least direct gap is taken within one spin.", "HSE06's band edges were sought on its k-mesh, at points where the ground state's bands lie at or near their edges, and where its own levels pointed to a narrower gap. So a place that symmetry doesn't fix is usually taken from those bands, and is only rough.", "HSE06 can hold up moments and open a false gap in a compound that is really a metal, as many with one d electron or a mixed valence are.", "That is with the moments along c, and is only an estimate, since a magnet's band edges may be other states in the two methods.", "Coordinates of k are in the reciprocal axes of the conventional cell.", "The remaining notes are on the crystal's structure and ground state.", "r²SCAN+U+rVV10 can choose the wrong magnetic order, or give one to a crystal that really has none."], "caution": "The crystal's structure or ground state is in some doubt; see the notes after the results.", "structure": {"cell": {"a": 6.876, "c": 6.323}, "sites": [["K", "1a", 0, 0, 0], ["Sn", "1d", "1/3", "2/3", 0.5], ["V", "1f", "2/3", "1/3", 0.5], ["Cl", "6l", 0.3874, 0.0443, 0.7209]], "relaxed_in": "r²SCAN+U+rVV10 (U = 1 eV on V)", "starting_structure": "a calculated one from the Alexandria database"}, "values": {"band_gap_eV": 1.73, "gap_type": "indirect, but nearly direct", "valence_top_at": "near k = (0.33, 0.31, 0.17)", "conduction_bottom_at": "near k = (0.65, −0.31, 0.03)", "least_direct_gap_eV": 1.76, "least_direct_gap_at": "near k = (0.33, 0.31, 0.08)", "band_gap_with_spin_orbit_eV": 1.71, "sizes_of_the_largest_moments_within_atomic_spheres_μB": {"V": 1.77}}, "ground_state": {"method": "r²SCAN+U+rVV10", "program": "dft", "energy_above_hull_meV_per_atom": 69, "band_gap_eV": 0.59, "band_gap_with_spin_orbit_eV": 0.57, "magnetic_order": "ferromagnetic", "kind_of_order_is_decided_in_this_method": false}, "notes_on_the_results": {"notes": ["At their nearest, the two edges' k-points lie 0.20 Å⁻¹ apart.", "Both edges belong to the majority spin.", "The gap with spin–orbit coupling is HSE06's, less the 0.02 eV that the coupling takes from the gap in r²SCAN+U+rVV10 on this structure.", "The remaining notes are on the crystal's structure and ground state.", "The magnetic order is undecided, since the lowest states are too close to rank with confidence.", "The gap depends on the order: in r²SCAN+U+rVV10 and on the same k-points, another state, with opposed spins and no net moment, has a gap that is 0.07 eV wider."]}, "run_times": {"this_property": ["HSE06 single point with band energies (9 atoms, 36 k-points, bands at 5 k-points, spin-polarised): 75 s on 16 vCPUs (Intel Xeon)."]}}